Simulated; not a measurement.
{"material": "amorphous Sc₂O₃ on Si", "family": "amorphous insulators on silicon, germanium and other cubic channels", "design": {"channel": "Si", "host": "Sc", "guest": null, "share": 0.2, "nitrogen": 0}, "what": "one periodic stack of partly crystallised Sc₂O₃ and Si(001), with two interfaces", "formula": "Sc46O85Si88", "method": "A stack is periodic, with two abrupt interfaces on Si(001), and has no native oxide, interlayer, hydrogen or fixed charge. The insulator has just enough extra anions to take the electrons of the faces' cut bonds. The insulator was melted and quenched between the faces by the learned potential PET-MAD, with every mass set to 25 u, under restraints that keep the channel whole, its back bonds free of anions, the anions apart and the film unpolarised. Then r²SCAN relaxed it for up to about eight steps at one k-point, with the channel's inner planes held, and lined up the two sides by the potentials at their atoms. The insulator's edges are medians over 6 cells of the glass alone, which PET-MAD quenched and r²SCAN relaxed. They are from PBE0 with 1/ε∞ of exact exchange, in one snapshot of PET-MAD's zero-point and 300 K vibrations. The channel's edges are HSE06's at r²SCAN's lattice, with the valence edge raised as spin–orbit coupling raises r²SCAN's. The code is our DFT code, but for the channel's lattice and spin–orbit shift and the glass's ε∞, which are VASP's.", "check_against_measurements": {"summary": "This method failed its check, against internal photoemission from one group on 12 channels and photoemission from seven groups on silicon. Between channels, a change in the insulator's conduction edge over the channel's valence edge was 0.68 eV off (root mean square), where 0.5 was allowed and predicting no change gives 0.70. A change of insulator was 0.69 eV off for electrons, against 0.64, and 0.87 for holes, against 0.92. Without silica, both were about twice as far off as predicting no change. Against internal photoemission, the conduction edges of insulators other than silica lay 0.5 eV too low on silicon, on average, and 0.5 eV too high on germanium. Barriers for holes were 0.7 eV too high on average, and Al₂O₃'s and HfO₂'s on silicon 0.9 to 2.3 eV too high. Nine of the alloy channels weren't compared, SiGe among them. The channel's gap, which the barrier for electrons subtracts, is unchecked, as are the density, the permittivity and the bonds.", "properties": {}}, "caveats": ["The potential feels no long-range field, and it sets where the ions near the interface end up, and so the interface's dipole. Melting eight pairs again in r²SCAN moved their mean barriers by up to 0.7 eV, and the standard errors leave that out.", "A stack has a gap if r²SCAN gives it over 0.3 eV at its one k-point. The others are averaged in, and the mean is unsound if they are the majority.", "By our own rule, a cell is partly crystallised if its cations' strongest Bragg peak is over half a perfect crystal's. Glassy ones have 0.15 to 0.4 of it, and some lie between.", "The hybrid's gaps of these glasses can miss those of real films by about 2 eV either way. Silica's is 9.9 eV against a measured 8.9 (Afanas'ev and Stesmans, 2000)."], "against_photoemission": "In this design's mean, the insulator's conduction edge over the channel's valence edge is 0.60 eV below one group's measured value, and the barrier for holes is 0.72 eV above what follows from that group's gap of the insulator.", "this_stack": {"electron_barrier_ev": 1.162, "hole_barrier_ev": 3.497, "r2scan_gap_at_one_k_point_ev": 1.095}, "mean_of_all_stacks": {"electron_barrier_ev": 1.386, "hole_barrier_ev": 3.274, "percent_with_a_gap": 100.0}, "partly_crystallised": true, "strongest_bragg_peak_of_the_cations": 0.504, "mean_atom_of_the_channel_faces": {"bonds_to_insulator_anions": 2.0, "bonds_to_insulator_cations": 0.0, "bonds_along_the_face": 0.0, "share_with_under_four_bonds": 0.0}, "largest_force_left_ev_angstrom": 0.173, "quench_ps": 13.8, "structure_from_learned_potential": {"lattice_angstrom": [[10.88, 0.0, 0.0], [0.0, 10.88, 0.0], [0.0, 0.0, 30.666]], "sites_fractional": [["Si", 0.9772, 0.9797, 0.4399], ["Si", 0.2721, 0.2707, 0.4487], ["Si", 0.9825, 0.4885, 0.4438], ["Si", 0.2735, 0.7741, 0.4441], ["Si", 0.4832, 0.9809, 0.4442], ["Si", 0.7771, 0.2768, 0.449], ["Si", 0.4831, 0.4748, 0.4502], ["Si", 0.7706, 0.7723, 0.4462], ["Si", 0.1283, 0.3761, 0.4023], ["Si", 0.376, 0.1279, 0.4019], ["Si", 0.1262, 0.8736, 0.3989], ["Si", 0.3789, 0.6213, 0.4034], ["Si", 0.6267, 0.3742, 0.4033], ["Si", 0.8717, 0.1299, 0.4002], ["Si", 0.6265, 0.8746, 0.4005], ["Si", 0.8724, 0.6277, 0.4002], ["Si", 0.0027, 0.2508, 0.3563], ["Si", 0.2503, 0.0036, 0.3558], ["Si", 0.0008, 0.7483, 0.355], ["Si", 0.2515, 0.5018, 0.3567], ["Si", 0.5027, 0.2508, 0.3567], ["Si", 0.7483, 0.0026, 0.3555], ["Si", 0.5013, 0.7471, 0.3565], ["Si", 0.7472, 0.5003, 0.3563], ["Si", 0.125, 0.125, 0.3104], ["Si", 0.375, 0.375, 0.3104], ["Si", 0.125, 0.625, 0.3104], ["Si", 0.375, 0.875, 0.3104], ["Si", 0.625, 0.125, 0.3104], ["Si", 0.875, 0.375, 0.3104], ["Si", 0.625, 0.625, 0.3104], ["Si", 0.875, 0.875, 0.3104], ["Si", 0.0, 0.0, 0.2661], ["Si", 0.25, 0.25, 0.2661], ["Si", 0.0, 0.5, 0.2661], ["Si", 0.25, 0.75, 0.2661], ["Si", 0.5, 0.0, 0.2661], ["Si", 0.75, 0.25, 0.2661], ["Si", 0.5, 0.5, 0.2661], ["Si", 0.75, 0.75, 0.2661], ["Si", 0.125, 0.375, 0.2217], ["Si", 0.375, 0.125, 0.2217], ["Si", 0.125, 0.875, 0.2217], ["Si", 0.375, 0.625, 0.2217], ["Si", 0.625, 0.375, 0.2217], ["Si", 0.875, 0.125, 0.2217], ["Si", 0.625, 0.875, 0.2217], ["Si", 0.875, 0.625, 0.2217], ["Si", 0.0, 0.25, 0.1774], ["Si", 0.25, 0.0, 0.1774], ["Si", 0.0, 0.75, 0.1774], ["Si", 0.25, 0.5, 0.1774], ["Si", 0.5, 0.25, 0.1774], ["Si", 0.75, 0.0, 0.1774], ["Si", 0.5, 0.75, 0.1774], ["Si", 0.75, 0.5, 0.1774], ["Si", 0.125, 0.125, 0.133], ["Si", 0.375, 0.375, 0.133], ["Si", 0.125, 0.625, 0.133], ["Si", 0.375, 0.875, 0.133], ["Si", 0.625, 0.125, 0.133], ["Si", 0.875, 0.375, 0.133], ["Si", 0.625, 0.625, 0.133], ["Si", 0.875, 0.875, 0.133], ["Si", 0.9976, 0.0036, 0.0899], ["Si", 0.2555, 0.2454, 0.0888], ["Si", 0.0043, 0.4955, 0.0868], ["Si", 0.2537, 0.7454, 0.0872], ["Si", 0.505, 0.9957, 0.0867], ["Si", 0.7547, 0.2472, 0.0865], ["Si", 0.5009, 0.4987, 0.0882], ["Si", 0.7483, 0.7526, 0.0877], ["Si", 0.1322, 0.3632, 0.0426], ["Si", 0.3871, 0.1275, 0.0432], ["Si", 0.1213, 0.8762, 0.0483], ["Si", 0.3805, 0.6199, 0.0405], ["Si", 0.6276, 0.3738, 0.0439], ["Si", 0.8846, 0.1254, 0.0403], ["Si", 0.6282, 0.8757, 0.0383], ["Si", 0.8776, 0.6271, 0.0454], ["Si", 0.045, 0.2117, 0.9941], ["Si", 0.2441, 0.0061, 0.0064], ["Si", 0.9762, 0.7772, 0.0023], ["Si", 0.2735, 0.4683, 0.9989], ["Si", 0.493, 0.2706, 0.9952], ["Si", 0.7749, 0.9909, 0.9941], ["Si", 0.5318, 0.7161, 0.994], ["Si", 0.7418, 0.5136, 0.0023], ["O", 0.9765, 0.4299, 0.6151], ["Sc", 0.0598, 0.852, 0.6062], ["Sc", 0.5107, 0.0402, 0.6971], ["O", 0.5436, 0.5164, 0.4957], ["Sc", 0.9808, 0.4421, 0.5451], ["Sc", 0.1629, 0.1194, 0.8971], ["O", 0.4229, 0.9231, 0.6001], ["O", 0.4008, 0.6679, 0.7259], ["O", 0.2029, 0.4902, 0.8189], ["Sc", 0.9075, 0.2108, 0.8249], ["Sc", 0.189, 0.805, 0.9323], ["O", 0.1465, 0.9818, 0.5708], ["O", 0.3223, 0.9439, 0.7973], ["O", 0.3842, 0.9082, 0.7088], ["O", 0.7465, 0.4442, 0.6849], ["O", 0.0799, 0.9671, 0.7452], ["O", 0.7769, 0.0835, 0.8301], ["O", 0.912, 0.9142, 0.6392], ["O", 0.204, 0.5167, 0.9566], ["Sc", 0.2121, 0.5005, 0.8921], ["Sc", 0.4884, 0.2996, 0.791], ["O", 0.8224, 0.9951, 0.7202], ["Sc", 0.9899, 0.0113, 0.6883], ["Sc", 0.1276, 0.6557, 0.5334], ["O", 0.5417, 0.2322, 0.9466], ["O", 0.1912, 0.4859, 0.5578], ["O", 0.2345, 0.4438, 0.6589], ["O", 0.3681, 0.6992, 0.8091], ["Sc", 0.7245, 0.0706, 0.7694], ["O", 0.4107, 0.1656, 0.5738], ["Sc", 0.4292, 0.0518, 0.8437], ["O", 0.0148, 0.1916, 0.6803], ["O", 0.3678, 0.4261, 0.7508], ["O", 0.6795, 0.3594, 0.5936], ["Sc", 0.1918, 0.3087, 0.8149], ["O", 0.7298, 0.7256, 0.4938], ["Sc", 0.4449, 0.8199, 0.7624], ["O", 0.4045, 0.4836, 0.8883], ["O", 0.818, 0.5236, 0.5534], ["O", 0.811, 0.4494, 0.9624], ["Sc", 0.0699, 0.5593, 0.661], ["O", 0.0078, 0.4764, 0.7172], ["O", 0.5345, 0.2432, 0.8526], ["Sc", 0.5319, 0.2533, 0.6199], ["Sc", 0.3172, 0.3166, 0.6968], ["O", 0.0467, 0.7333, 0.9594], ["O", 0.8275, 0.2326, 0.7561], ["Sc", 0.7898, 0.7288, 0.5531], ["O", 0.0948, 0.1374, 0.8309], ["O", 0.2248, 0.2257, 0.4978], ["O", 0.1478, 0.9302, 0.8877], ["O", 0.0335, 0.5441, 0.4905], ["O", 0.2433, 0.6857, 0.8879], ["O", 0.1805, 0.2435, 0.7444], ["O", 0.1694, 0.9287, 0.6553], ["Sc", 0.4511, 0.6654, 0.877], ["Sc", 0.015, 0.2496, 0.6184], ["O", 0.6369, 0.6116, 0.9859], ["Sc", 0.0152, 0.5363, 0.8184], ["O", 0.8521, 0.5561, 0.7899], ["O", 0.8962, 0.6266, 0.6575], ["O", 0.5012, 0.3683, 0.6791], ["O", 0.3755, 0.373, 0.4662], ["Sc", 0.799, 0.5044, 0.6235], ["Sc", 0.9999, 0.3029, 0.7338], ["O", 0.5737, 0.0104, 0.8812], ["O", 0.5646, 0.1704, 0.7512], ["O", 0.6426, 0.1547, 0.6671], ["Sc", 0.2021, 0.0737, 0.775], ["Sc", 0.7766, 0.2288, 0.5586], ["O", 0.6437, 0.1223, 0.5832], ["O", 0.1109, 0.7074, 0.801], ["O", 0.2253, 0.305, 0.8825], ["Sc", 0.6757, 0.2932, 0.7115], ["O", 0.8864, 0.7526, 0.7335], ["Sc", 0.5184, 0.527, 0.715], ["O", 0.1499, 0.1031, 0.9795], ["Sc", 0.7285, 0.8339, 0.7166], ["Sc", 0.6886, 0.1446, 0.8921], ["O", 0.8773, 0.876, 0.4551], ["Sc", 0.0968, 0.1219, 0.5322], ["Sc", 0.9195, 0.389, 0.9176], ["O", 0.9689, 0.2636, 0.5459], ["O", 0.1691, 0.6829, 0.6174], ["Sc", 0.8447, 0.5728, 0.7207], ["O", 0.3791, 0.1532, 0.6658], ["O", 0.0307, 0.0408, 0.4833], ["O", 0.4372, 0.4205, 0.5824], ["O", 0.4168, 0.6735, 0.6376], ["O", 0.604, 0.9215, 0.7567], ["O", 0.3401, 0.1888, 0.8048], ["O", 0.6052, 0.649, 0.8476], ["Sc", 0.0536, 0.7865, 0.7475], ["O", 0.0185, 0.2506, 0.9437], ["O", 0.5312, 0.026, 0.4908], ["Sc", 0.5259, 0.0161, 0.5538], ["O", 0.2284, 0.7325, 0.4919], ["O", 0.8841, 0.3824, 0.4607], ["O", 0.3943, 0.8645, 0.875], ["O", 0.6791, 0.8811, 0.5773], ["O", 0.018, 0.5025, 0.8811], ["O", 0.7354, 0.0552, 0.9492], ["Sc", 0.7478, 0.0127, 0.6262], ["Sc", 0.2714, 0.5913, 0.7675], ["O", 0.1821, 0.2165, 0.5908], ["O", 0.3468, 0.1038, 0.8993], ["Sc", 0.2899, 0.7783, 0.6729], ["O", 0.7296, 0.2336, 0.4961], ["O", 0.163, 0.6826, 0.7102], ["O", 0.6255, 0.8957, 0.6652], ["O", 0.6546, 0.6363, 0.5956], ["O", 0.3769, 0.3639, 0.9807], ["O", 0.9777, 0.7449, 0.5574], ["O", 0.6085, 0.4243, 0.7648], ["O", 0.4914, 0.7558, 0.9445], ["Sc", 0.5521, 0.7911, 0.6168], ["Sc", 0.4159, 0.3011, 0.9005], ["O", 0.8292, 0.279, 0.8777], ["Sc", 0.3046, 0.3118, 0.5522], ["Sc", 0.2827, 0.0505, 0.6133], ["Sc", 0.2371, 0.8145, 0.8391], ["O", 0.0116, 0.3514, 0.8001], ["O", 0.3769, 0.8783, 0.4539], ["Sc", 0.6062, 0.4946, 0.5549], ["Sc", 0.4642, 0.9379, 0.9263], ["Sc", 0.3104, 0.542, 0.6105], ["O", 0.8709, 0.1423, 0.6077], ["Sc", 0.677, 0.5749, 0.7981], ["O", 0.8729, 0.8779, 0.9869], ["O", 0.6562, 0.6558, 0.7362], ["O", 0.3069, 0.9203, 0.9685]]}, "structure_after_r2scan": {"lattice_angstrom": [[10.88, 0.0, 0.0], [0.0, 10.88, 0.0], [0.0, 0.0, 30.666]], "sites_fractional": [["Si", 0.9747, 0.9818, 0.4391], ["Si", 0.2679, 0.2746, 0.4467], ["Si", 0.9776, 0.488, 0.4421], ["Si", 0.2739, 0.7762, 0.4421], ["Si", 0.4811, 0.9839, 0.4431], ["Si", 0.7713, 0.2778, 0.4489], ["Si", 0.4791, 0.4778, 0.4483], ["Si", 0.7687, 0.7747, 0.4444], ["Si", 0.125, 0.3779, 0.4013], ["Si", 0.3729, 0.1297, 0.4016], ["Si", 0.1247, 0.876, 0.3988], ["Si", 0.3774, 0.6235, 0.4021], ["Si", 0.6234, 0.3751, 0.4033], ["Si", 0.8677, 0.1312, 0.4005], ["Si", 0.6244, 0.8774, 0.4], ["Si", 0.8698, 0.629, 0.3995], ["Si", 0.0004, 0.2499, 0.3559], ["Si", 0.2499, 0.0033, 0.3553], ["Si", 0.0007, 0.7489, 0.3548], ["Si", 0.251, 0.5019, 0.3559], ["Si", 0.5015, 0.2507, 0.3562], ["Si", 0.7482, 0.0025, 0.355], ["Si", 0.5015, 0.7482, 0.3558], ["Si", 0.7463, 0.4994, 0.3559], ["Si", 0.125, 0.125, 0.3104], ["Si", 0.375, 0.375, 0.3104], ["Si", 0.125, 0.625, 0.3104], ["Si", 0.375, 0.875, 0.3104], ["Si", 0.625, 0.125, 0.3104], ["Si", 0.875, 0.375, 0.3104], ["Si", 0.625, 0.625, 0.3104], ["Si", 0.875, 0.875, 0.3104], ["Si", 0.0, 0.0, 0.2661], ["Si", 0.25, 0.25, 0.2661], ["Si", 0.0, 0.5, 0.2661], ["Si", 0.25, 0.75, 0.2661], ["Si", 0.5, 0.0, 0.2661], ["Si", 0.75, 0.25, 0.2661], ["Si", 0.5, 0.5, 0.2661], ["Si", 0.75, 0.75, 0.2661], ["Si", 0.125, 0.375, 0.2217], ["Si", 0.375, 0.125, 0.2217], ["Si", 0.125, 0.875, 0.2217], ["Si", 0.375, 0.625, 0.2217], ["Si", 0.625, 0.375, 0.2217], ["Si", 0.875, 0.125, 0.2217], ["Si", 0.625, 0.875, 0.2217], ["Si", 0.875, 0.625, 0.2217], ["Si", 0.0, 0.25, 0.1774], ["Si", 0.25, 0.0, 0.1774], ["Si", 0.0, 0.75, 0.1774], ["Si", 0.25, 0.5, 0.1774], ["Si", 0.5, 0.25, 0.1774], ["Si", 0.75, 0.0, 0.1774], ["Si", 0.5, 0.75, 0.1774], ["Si", 0.75, 0.5, 0.1774], ["Si", 0.125, 0.125, 0.133], ["Si", 0.375, 0.375, 0.133], ["Si", 0.125, 0.625, 0.133], ["Si", 0.375, 0.875, 0.133], ["Si", 0.625, 0.125, 0.133], ["Si", 0.875, 0.375, 0.133], ["Si", 0.625, 0.625, 0.133], ["Si", 0.875, 0.875, 0.133], ["Si", 0.9961, 0.0041, 0.0886], ["Si", 0.2541, 0.2469, 0.0892], ["Si", 0.0025, 0.4971, 0.0867], ["Si", 0.2509, 0.7472, 0.0868], ["Si", 0.5033, 0.9966, 0.0878], ["Si", 0.7538, 0.2473, 0.0865], ["Si", 0.4978, 0.5011, 0.0885], ["Si", 0.7501, 0.7492, 0.0887], ["Si", 0.1281, 0.3628, 0.0429], ["Si", 0.3869, 0.1299, 0.0438], ["Si", 0.1195, 0.8765, 0.0459], ["Si", 0.3751, 0.6201, 0.0398], ["Si", 0.6254, 0.3764, 0.0452], ["Si", 0.8764, 0.1225, 0.0382], ["Si", 0.6219, 0.8673, 0.0422], ["Si", 0.878, 0.6289, 0.0438], ["Si", 0.0428, 0.2103, 0.9951], ["Si", 0.2475, 0.009, 0.0065], ["Si", 0.9692, 0.7824, 0.9992], ["Si", 0.2664, 0.4691, 0.9988], ["Si", 0.4881, 0.2775, 0.9973], ["Si", 0.7545, 0.9803, 0.9974], ["Si", 0.528, 0.7156, 0.995], ["Si", 0.7365, 0.5155, 0.0031], ["O", 0.9601, 0.442, 0.6157], ["Sc", 0.0557, 0.8562, 0.603], ["Sc", 0.4959, 0.0519, 0.6978], ["O", 0.5368, 0.5215, 0.4943], ["Sc", 0.9668, 0.4521, 0.5458], ["Sc", 0.1708, 0.123, 0.9016], ["O", 0.4134, 0.9316, 0.5981], ["O", 0.3741, 0.6787, 0.725], ["O", 0.1843, 0.492, 0.8185], ["Sc", 0.9198, 0.1943, 0.8346], ["Sc", 0.1913, 0.8115, 0.9358], ["O", 0.1399, 0.9907, 0.5689], ["O", 0.3198, 0.9503, 0.7984], ["O", 0.373, 0.9154, 0.7091], ["O", 0.6988, 0.493, 0.6848], ["O", 0.0715, 0.9752, 0.7438], ["O", 0.8067, 0.0843, 0.8105], ["O", 0.9108, 0.9253, 0.6327], ["O", 0.1948, 0.5164, 0.9565], ["Sc", 0.201, 0.5094, 0.892], ["Sc", 0.4808, 0.3153, 0.7922], ["O", 0.813, 0.0083, 0.7067], ["Sc", 0.9958, 0.0178, 0.6832], ["Sc", 0.1212, 0.6568, 0.5295], ["O", 0.5415, 0.247, 0.9479], ["O", 0.1803, 0.4936, 0.5583], ["O", 0.2161, 0.45, 0.6595], ["O", 0.3658, 0.7045, 0.8096], ["Sc", 0.7269, 0.1013, 0.7561], ["O", 0.4032, 0.1739, 0.572], ["Sc", 0.4286, 0.0594, 0.8442], ["O", 0.0286, 0.1985, 0.679], ["O", 0.3532, 0.4368, 0.7511], ["O", 0.6664, 0.3689, 0.5951], ["Sc", 0.1839, 0.3092, 0.8154], ["O", 0.7242, 0.7301, 0.4922], ["Sc", 0.4448, 0.8232, 0.7607], ["O", 0.3921, 0.4937, 0.8879], ["O", 0.8034, 0.5311, 0.5532], ["O", 0.8006, 0.4445, 0.963], ["Sc", 0.057, 0.569, 0.662], ["O", 0.9893, 0.4803, 0.7174], ["O", 0.5298, 0.2619, 0.8552], ["Sc", 0.5158, 0.2611, 0.6185], ["Sc", 0.3022, 0.325, 0.6978], ["O", 0.0389, 0.7394, 0.9558], ["O", 0.8053, 0.2634, 0.7354], ["Sc", 0.7803, 0.7385, 0.5516], ["O", 0.1025, 0.1346, 0.8342], ["O", 0.2169, 0.2322, 0.4958], ["O", 0.1541, 0.9364, 0.8904], ["O", 0.0255, 0.544, 0.4895], ["O", 0.2418, 0.6943, 0.8897], ["O", 0.1708, 0.2473, 0.7475], ["O", 0.1615, 0.9368, 0.6534], ["Sc", 0.4479, 0.6745, 0.8799], ["Sc", 0.0104, 0.2637, 0.6186], ["O", 0.6328, 0.6119, 0.9847], ["Sc", 0.9972, 0.531, 0.8185], ["O", 0.8365, 0.5647, 0.7894], ["O", 0.8841, 0.6375, 0.6584], ["O", 0.4768, 0.3839, 0.6768], ["O", 0.3708, 0.3768, 0.4644], ["Sc", 0.7804, 0.5223, 0.6234], ["Sc", 0.9873, 0.3051, 0.733], ["O", 0.5808, 0.0269, 0.8778], ["O", 0.5513, 0.197, 0.7488], ["O", 0.6235, 0.1674, 0.6668], ["Sc", 0.1984, 0.076, 0.7753], ["Sc", 0.7662, 0.2377, 0.5607], ["O", 0.636, 0.1288, 0.5847], ["O", 0.1054, 0.7157, 0.8029], ["O", 0.2206, 0.3116, 0.8832], ["Sc", 0.6482, 0.3199, 0.7068], ["O", 0.8659, 0.7618, 0.7352], ["Sc", 0.4998, 0.5449, 0.7136], ["O", 0.151, 0.1049, 0.9796], ["Sc", 0.7127, 0.8492, 0.7168], ["Sc", 0.6609, 0.1682, 0.9031], ["O", 0.8774, 0.8754, 0.4544], ["Sc", 0.0877, 0.132, 0.5309], ["Sc", 0.9118, 0.3849, 0.9198], ["O", 0.9588, 0.2726, 0.5473], ["O", 0.1618, 0.689, 0.6204], ["Sc", 0.8322, 0.5813, 0.7208], ["O", 0.3637, 0.1619, 0.6649], ["O", 0.0236, 0.0451, 0.483], ["O", 0.425, 0.4285, 0.5812], ["O", 0.4078, 0.6787, 0.6392], ["O", 0.5932, 0.9529, 0.752], ["O", 0.3376, 0.1968, 0.8054], ["O", 0.6036, 0.6499, 0.8531], ["Sc", 0.0343, 0.7969, 0.7513], ["O", 0.0194, 0.2522, 0.9445], ["O", 0.5304, 0.0307, 0.4896], ["Sc", 0.5231, 0.0213, 0.5527], ["O", 0.2291, 0.7294, 0.4896], ["O", 0.8802, 0.3822, 0.4591], ["O", 0.4029, 0.8744, 0.8754], ["O", 0.6673, 0.8876, 0.5757], ["O", 0.0039, 0.4972, 0.8808], ["O", 0.6759, 0.0317, 0.9557], ["Sc", 0.7427, 0.0256, 0.6307], ["Sc", 0.2564, 0.6026, 0.77], ["O", 0.1749, 0.2258, 0.5886], ["O", 0.3526, 0.1135, 0.9013], ["Sc", 0.2746, 0.7827, 0.6746], ["O", 0.7245, 0.2416, 0.4974], ["O", 0.138, 0.6945, 0.7114], ["O", 0.6126, 0.9031, 0.6641], ["O", 0.6427, 0.6456, 0.5939], ["O", 0.372, 0.3673, 0.9797], ["O", 0.9721, 0.7428, 0.5562], ["O", 0.5915, 0.4471, 0.7643], ["O", 0.4893, 0.7603, 0.9455], ["Sc", 0.5402, 0.8004, 0.6157], ["Sc", 0.4063, 0.3158, 0.9023], ["O", 0.8215, 0.2551, 0.8854], ["Sc", 0.2956, 0.3204, 0.5499], ["Sc", 0.2745, 0.0594, 0.6114], ["Sc", 0.2377, 0.8226, 0.8413], ["O", 0.9919, 0.3409, 0.8016], ["O", 0.3762, 0.8803, 0.4537], ["Sc", 0.5947, 0.5015, 0.5539], ["Sc", 0.481, 0.9455, 0.9278], ["Sc", 0.2986, 0.5471, 0.612], ["O", 0.86, 0.1615, 0.6125], ["Sc", 0.6602, 0.5944, 0.7988], ["O", 0.8624, 0.8805, 0.9836], ["O", 0.6144, 0.6938, 0.7433], ["O", 0.316, 0.9301, 0.9679]]}, "definitions": "The barrier for holes is the channel's valence edge less the insulator's, and that for electrons is the insulator's conduction edge less the channel's. By our own rule, the glass's valence edge passes over one filled level for every 20 anions, which in oxides usually puts it 0.2 to 0.7 eV under the highest, and with nitrogen can put it further. Its conduction edge passes over up to as many empty levels that are spread over fewer than ten atoms.", "run_times": ["r²SCAN and HSE06 on the channel's crystal in our DFT code (8 atoms): 26 s on 16 vCPUs (Intel Xeon).", "melt, quench and vibrations of the glass with PET-MAD, 6 runs (105 atoms): 959 to 2,937 s each on 4 vCPUs (AMD EPYC, Intel Xeon).", "r²SCAN relaxation of the glass in our DFT code, 6 runs (105 atoms): 75 to 466 s each on 16 vCPUs (AMD EPYC, Intel Xeon).", "levels of the glass in our DFT code, once with HSE06 and twice with dielectric-dependent PBE0, 6 runs (105 atoms): 253 to 497 s each on 16 vCPUs (AMD EPYC).", "melt and quench of the insulator on the channel with PET-MAD, 10 runs (219 atoms): 608 to 1,279 s each on 16 vCPUs (AMD EPYC, Intel Xeon).", "r²SCAN relaxation of the stack in our DFT code, 10 runs (219 atoms): 92 to 233 s each on 16 vCPUs (AMD EPYC, Intel Xeon)."]}